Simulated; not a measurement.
{"material": "amorphous AlNbO₄ on monolayer WS₂", "family": "amorphous insulators on monolayer channels", "design": {"channel": "WS2", "host": "Al", "guest": "Nb", "share": 0.5, "nitrogen": 0}, "what": "one periodic stack of amorphous AlNbO₄ and monolayer WS₂, with two interfaces", "formula": "Al20Nb20W12H8O84S24", "method": "A stack is periodic, with one perfect trigonal prismatic sheet of 12 formula units between the two faces of a film of the insulator. The film was melted and quenched alone by the learned potential PET-MAD, with every mass set to 25 u, and four hydrogens on each face, which extra anions balance (two H₂O in an oxide). Restraints kept it within 21 Å, the anions apart, and each hydrogen on an anion near its face. That potential, with D3's dispersion, laid the sheet on the film and set the stack's height. Then r²SCAN+rVV10 relaxed its atoms for up to about eight steps at Γ, and r²SCAN at one other k-point lined up the sheet and the film's middle by the potentials at their atoms. The insulator's edges are medians over 6 cells of the glass alone, which PET-MAD quenched and r²SCAN relaxed. They are from PBE0 with 1/ε∞ of exact exchange, in one snapshot of PET-MAD's zero-point and 300 K vibrations. The sheet is cut from the 2H crystal, as r²SCAN+rVV10 relaxes that. Its edges are the free sheet's in HSE06, each moved as spin–orbit coupling moves r²SCAN's. The code is our DFT code, but for the crystal, the spin–orbit shifts and the glass's ε∞, which are VASP's.", "check_against_measurements": {"summary": "This method failed its check, against 20 barriers for holes by photoemission on MoS₂ and WS₂ of one or more layers. A change of insulator was 1.31 eV off (root mean square), where 0.5 was allowed and predicting no change gives 1.28. The values were 1.0 eV off, and the worst, one each of TiO₂ and ZnO, 2.5 eV. Three changes of channel on silica were 0.95 eV off, against 0.57. Six conduction edges by internal photoemission were from 0.4 eV too low to 1.4 eV too high. These figures are from before hydrogen was tethered to the anions in the melt. The channel's gap, which the barrier for electrons subtracts, is unchecked, as are the density, the permittivity and the bonds.", "properties": {}}, "caveats": ["The barriers rest on the dipoles of the film's faces, which the potential and the assumed amount of hydrogen set, and the standard errors leave that out. The potential feels no long-range field, and nothing keeps a film unpolarised. So a stack's barriers are for the film's middle, between faces whose own can differ by 2 eV. An insulator that is grown on a sheet may meet it quite differently, and its screening of the sheet's gap isn't included.", "A stack has a gap if r²SCAN gives it over 0.3 eV at its one k-point. The others are averaged in, and the mean is unsound if they are the majority.", "By our own rule, a cell is partly crystallised if its cations' strongest Bragg peak is over half a perfect crystal's. Glassy ones have 0.15 to 0.4 of it, and some lie between.", "The hybrid's gaps of these glasses can miss those of real films by about 2 eV either way. Silica's is 9.9 eV against a measured 8.9 (Afanas'ev and Stesmans, 2000).", "The quick quench leaves defects in some films, such as molecules of water, or silicon with under four anions."], "against_photoemission": "This very pair wasn't compared. In the check's Al₂O₃ on monolayer WS₂, the barrier for holes is 0.32 eV above one group's measured value. This design may miss by another amount.", "this_stack": {"electron_barrier_ev": -0.047, "hole_barrier_ev": 3.824, "r2scan_gap_at_one_k_point_ev": 1.256}, "mean_of_all_stacks": {"electron_barrier_ev": 0.404, "hole_barrier_ev": 3.374, "percent_with_a_gap": 100.0}, "partly_crystallised": false, "strongest_bragg_peak_of_the_cations": 0.229, "closest_pair_across_without_hydrogen": {"atoms": "S–O", "angstrom": 3.01}, "hydrogens_on_no_anion": 0, "oxygens_with_two_or_more_hydrogens": 1, "quench_ps": 14.1, "structure_from_learned_potential": {"lattice_angstrom": [[10.97, 0.0, 0.0], [-5.485, 9.5, 0.0], [0.0, 0.0, 26.505]], "sites_fractional": [["W", 0.1817, 0.6833, 0.0575], ["S", 0.8483, 0.3502, 0.9982], ["S", 0.848, 0.3498, 0.1159], ["W", 0.3486, 0.017, 0.0568], ["S", 0.014, 0.6832, 0.9994], ["S", 0.0146, 0.683, 0.1161], ["W", 0.1822, 0.184, 0.057], ["S", 0.8493, 0.8503, 0.9982], ["S", 0.8484, 0.8504, 0.1164], ["W", 0.3487, 0.5169, 0.0565], ["S", 0.0155, 0.1837, 0.998], ["S", 0.0159, 0.184, 0.1159], ["W", 0.5166, 0.85, 0.0561], ["S", 0.181, 0.5174, 0.9983], ["S", 0.1821, 0.517, 0.1159], ["W", 0.5148, 0.3506, 0.0572], ["S", 0.1814, 0.0166, 0.9982], ["S", 0.183, 0.0177, 0.1162], ["W", 0.6821, 0.6836, 0.0571], ["S", 0.3486, 0.3497, 0.9978], ["S", 0.3485, 0.3519, 0.1154], ["W", 0.8487, 0.0167, 0.057], ["S", 0.5155, 0.6826, 0.9975], ["S", 0.5146, 0.6838, 0.1156], ["W", 0.6814, 0.1835, 0.0568], ["S", 0.3479, 0.8495, 0.998], ["S", 0.3513, 0.8509, 0.1145], ["W", 0.8467, 0.516, 0.0574], ["S", 0.5148, 0.184, 0.9981], ["S", 0.5143, 0.1835, 0.1159], ["W", 0.0148, 0.8504, 0.0578], ["S", 0.6811, 0.5164, 0.9981], ["S", 0.681, 0.5172, 0.1165], ["W", 0.0148, 0.3498, 0.057], ["S", 0.6826, 0.0178, 0.9976], ["S", 0.6812, 0.0166, 0.1155], ["Al", 0.5022, 0.7039, 0.672], ["O", 0.232, 0.6049, 0.3443], ["O", 0.8722, 0.1873, 0.614], ["Nb", 0.7366, 0.9746, 0.603], ["Nb", 0.8342, 0.606, 0.7999], ["O", 0.1231, 0.7564, 0.3061], ["Nb", 0.9442, 0.4046, 0.7759], ["Al", 0.9523, 0.8381, 0.5874], ["O", 0.3116, 0.2599, 0.2184], ["O", 0.5877, 0.1745, 0.6743], ["Nb", 0.867, 0.8459, 0.693], ["O", 0.3321, 0.5544, 0.5433], ["Nb", 0.5629, 0.1493, 0.5225], ["O", 0.5667, 0.3037, 0.4933], ["O", 0.3748, 0.4489, 0.3044], ["O", 0.6477, 0.7153, 0.7059], ["Nb", 0.7352, 0.82, 0.4998], ["O", 0.3821, 0.9064, 0.7089], ["O", 0.0623, 0.8272, 0.4717], ["O", 0.9368, 0.4553, 0.3061], ["O", 0.4046, 0.7262, 0.2684], ["O", 0.1371, 0.9229, 0.3798], ["O", 0.7778, 0.4139, 0.782], ["O", 0.8211, 0.994, 0.5383], ["O", 0.3521, 0.1911, 0.3461], ["O", 0.0315, 0.7247, 0.5766], ["O", 0.1473, 0.299, 0.6823], ["O", 0.567, 0.8773, 0.65], ["O", 0.8743, 0.7168, 0.737], ["O", 0.8084, 0.5298, 0.4864], ["O", 0.7861, 0.2756, 0.522], ["O", 0.6035, 0.0384, 0.5804], ["O", 0.5843, 0.5961, 0.5017], ["O", 0.0545, 0.4881, 0.4119], ["O", 0.4421, 0.0044, 0.8868], ["Al", 0.1618, 0.9904, 0.4986], ["Nb", 0.0434, 0.5916, 0.3448], ["O", 0.2843, 0.973, 0.6289], ["O", 0.9151, 0.7193, 0.235], ["Nb", 0.2332, 0.6992, 0.7415], ["O", 0.2079, 0.3366, 0.3937], ["O", 0.8003, 0.8281, 0.6196], ["O", 0.3549, 0.8328, 0.3971], ["O", 0.0169, 0.8537, 0.6527], ["Nb", 0.4692, 0.996, 0.6518], ["O", 0.8497, 0.0192, 0.6749], ["O", 0.0306, 0.548, 0.5046], ["Nb", 0.074, 0.0396, 0.8056], ["Al", 0.2208, 0.5043, 0.3979], ["O", 0.3689, 0.6093, 0.4345], ["O", 0.4997, 0.1931, 0.5867], ["Nb", 0.2691, 0.0023, 0.3257], ["O", 0.8506, 0.7552, 0.5309], ["O", 0.6016, 0.815, 0.4495], ["O", 0.9527, 0.3162, 0.8334], ["O", 0.5312, 0.0143, 0.4747], ["O", 0.6484, 0.5655, 0.7943], ["Al", 0.1423, 0.7874, 0.6328], ["Al", 0.5033, 0.5887, 0.565], ["O", 0.1974, 0.3752, 0.8965], ["Al", 0.4843, 0.6241, 0.289], ["O", 0.8909, 0.9462, 0.4491], ["Nb", 0.4186, 0.8129, 0.4564], ["Al", 0.7834, 0.6856, 0.2767], ["Al", 0.958, 0.2065, 0.6737], ["O", 0.1006, 0.9985, 0.5628], ["O", 0.1633, 0.1326, 0.4673], ["O", 0.8642, 0.8111, 0.3288], ["Nb", 0.897, 0.3977, 0.4609], ["O", 0.6486, 0.468, 0.6935], ["O", 0.3138, 0.8055, 0.8031], ["Nb", 0.6116, 0.3547, 0.6392], ["O", 0.0022, 0.0603, 0.3692], ["O", 0.059, 0.4467, 0.5883], ["O", 0.3927, 0.4398, 0.7227], ["O", 0.7196, 0.5289, 0.3211], ["Al", 0.5444, 0.6546, 0.4085], ["O", 0.2715, 0.7365, 0.6093], ["Nb", 0.9412, 0.8521, 0.3908], ["Al", 0.0783, 0.2724, 0.8525], ["O", 0.9935, 0.9919, 0.7422], ["Al", 0.389, 0.7813, 0.3328], ["Al", 0.0907, 0.8063, 0.2452], ["O", 0.7341, 0.6932, 0.4165], ["O", 0.2821, 0.7615, 0.504], ["O", 0.8543, 0.5929, 0.8708], ["O", 0.7648, 0.3712, 0.4092], ["O", 0.3686, 0.6688, 0.7139], ["O", 0.5165, 0.7211, 0.3494], ["O", 0.2063, 0.7878, 0.2053], ["O", 0.5153, 0.4717, 0.3952], ["Al", 0.3618, 0.353, 0.3567], ["Al", 0.6455, 0.4785, 0.5163], ["O", 0.3359, 0.0676, 0.5228], ["Nb", 0.2954, 0.1379, 0.5889], ["O", 0.4375, 0.5567, 0.6308], ["O", 0.5932, 0.4751, 0.5809], ["O", 0.1808, 0.9893, 0.2649], ["Al", 0.3211, 0.3734, 0.6508], ["Al", 0.5758, 0.5418, 0.7339], ["O", 0.3948, 0.2591, 0.6531], ["O", 0.6311, 0.6683, 0.2551], ["O", 0.2581, 0.2837, 0.5881], ["Al", 0.9684, 0.6795, 0.5106], ["O", 0.1574, 0.2526, 0.7933], ["O", 0.9435, 0.2474, 0.4528], ["Nb", 0.7177, 0.514, 0.388], ["O", 0.7838, 0.3944, 0.6135], ["O", 0.1414, 0.7816, 0.8951], ["O", 0.0025, 0.0874, 0.8606], ["O", 0.1588, 0.4914, 0.761], ["O", 0.6041, 0.783, 0.5591], ["Al", 0.88, 0.3309, 0.5817], ["O", 0.1207, 0.6994, 0.6909], ["O", 0.2423, 0.0403, 0.8184], ["O", 0.9477, 0.8335, 0.8266], ["O", 0.9112, 0.2899, 0.7199], ["Nb", 0.2036, 0.607, 0.5569], ["Nb", 0.0437, 0.1598, 0.4272], ["O", 0.028, 0.6114, 0.7839], ["Al", 0.2205, 0.3764, 0.7433], ["Nb", 0.2904, 0.9127, 0.8527], ["O", 0.401, 0.9474, 0.314], ["O", 0.9266, 0.6499, 0.3881], ["H", 0.2554, 0.1682, 0.2337], ["H", 0.2995, 0.8682, 0.2067], ["H", 0.3307, 0.706, 0.2443], ["H", 0.3346, 0.3273, 0.2458], ["H", 0.9267, 0.8261, 0.8623], ["H", 0.1379, 0.7678, 0.9314], ["H", 0.2057, 0.4619, 0.9077], ["H", 0.9485, 0.6389, 0.8852]]}, "structure_after_r2scan": {"lattice_angstrom": [[10.97, 0.0, 0.0], [-5.485, 9.5, 0.0], [0.0, 0.0, 26.505]], "sites_fractional": [["W", 0.1994, 0.7116, 0.0566], ["S", 0.8657, 0.3784, 0.9973], ["S", 0.8652, 0.3774, 0.1159], ["W", 0.3664, 0.0462, 0.0559], ["S", 0.0306, 0.7105, 0.9987], ["S", 0.0319, 0.7116, 0.1155], ["W", 0.1998, 0.2126, 0.0564], ["S", 0.866, 0.8783, 0.9971], ["S", 0.8658, 0.8787, 0.1158], ["W", 0.3663, 0.5452, 0.056], ["S", 0.0328, 0.2122, 0.9972], ["S", 0.0329, 0.2119, 0.1157], ["W", 0.534, 0.8786, 0.0557], ["S", 0.1987, 0.5451, 0.9972], ["S", 0.1999, 0.5452, 0.1156], ["W", 0.5324, 0.3786, 0.0565], ["S", 0.199, 0.0456, 0.9969], ["S", 0.2, 0.0456, 0.1156], ["W", 0.6995, 0.7115, 0.0565], ["S", 0.3663, 0.3783, 0.9969], ["S", 0.3662, 0.3797, 0.1154], ["W", 0.8661, 0.0452, 0.0562], ["S", 0.5336, 0.7114, 0.9968], ["S", 0.5326, 0.7119, 0.1154], ["W", 0.699, 0.2114, 0.0562], ["S", 0.3659, 0.8783, 0.9971], ["S", 0.3683, 0.8801, 0.1143], ["W", 0.8641, 0.5435, 0.0569], ["S", 0.533, 0.2126, 0.9969], ["S", 0.5324, 0.2117, 0.1155], ["W", 0.0325, 0.8793, 0.0566], ["S", 0.699, 0.5448, 0.9973], ["S", 0.6983, 0.5448, 0.1162], ["W", 0.0324, 0.3784, 0.0565], ["S", 0.7001, 0.0457, 0.9967], ["S", 0.6993, 0.0448, 0.1154], ["Al", 0.4944, 0.6959, 0.6725], ["O", 0.2284, 0.5968, 0.3454], ["O", 0.8665, 0.18, 0.6126], ["Nb", 0.7322, 0.9655, 0.6025], ["Nb", 0.8302, 0.5979, 0.8012], ["O", 0.129, 0.7561, 0.309], ["Nb", 0.9333, 0.3902, 0.7756], ["Al", 0.9445, 0.8279, 0.588], ["O", 0.3089, 0.2579, 0.2206], ["O", 0.5806, 0.165, 0.6739], ["Nb", 0.8575, 0.8335, 0.6937], ["O", 0.3255, 0.5494, 0.5435], ["Nb", 0.5567, 0.1387, 0.5226], ["O", 0.5601, 0.2942, 0.4939], ["O", 0.3726, 0.4454, 0.3061], ["O", 0.6397, 0.7063, 0.7065], ["Nb", 0.7309, 0.8096, 0.4989], ["O", 0.3757, 0.8978, 0.7082], ["O", 0.0547, 0.8168, 0.4715], ["O", 0.9348, 0.4546, 0.3082], ["O", 0.4002, 0.7194, 0.2697], ["O", 0.1334, 0.9193, 0.3798], ["O", 0.7702, 0.4043, 0.7827], ["O", 0.8212, 0.9836, 0.5395], ["O", 0.3475, 0.1836, 0.3458], ["O", 0.0275, 0.7162, 0.5771], ["O", 0.1414, 0.291, 0.6808], ["O", 0.5598, 0.8679, 0.6491], ["O", 0.8696, 0.7078, 0.7374], ["O", 0.8018, 0.5204, 0.4867], ["O", 0.7811, 0.2679, 0.522], ["O", 0.5993, 0.0315, 0.5792], ["O", 0.5781, 0.5872, 0.5022], ["O", 0.0519, 0.482, 0.4131], ["O", 0.4502, 0.0156, 0.8794], ["Al", 0.1549, 0.98, 0.4983], ["Nb", 0.0429, 0.5895, 0.3468], ["O", 0.2757, 0.9668, 0.6302], ["O", 0.9185, 0.7104, 0.2389], ["Nb", 0.2228, 0.6853, 0.7425], ["O", 0.2049, 0.3291, 0.3945], ["O", 0.7892, 0.812, 0.6201], ["O", 0.3433, 0.8191, 0.3987], ["O", 0.009, 0.8444, 0.6531], ["Nb", 0.4607, 0.9854, 0.6516], ["O", 0.8449, 0.01, 0.6713], ["O", 0.0248, 0.5394, 0.5059], ["Nb", 0.063, 0.0304, 0.8055], ["Al", 0.2172, 0.4962, 0.3982], ["O", 0.3645, 0.6005, 0.4357], ["O", 0.4922, 0.1832, 0.5864], ["Nb", 0.2685, 0.9954, 0.3248], ["O", 0.8441, 0.7432, 0.5317], ["O", 0.5961, 0.8079, 0.4501], ["O", 0.9439, 0.3023, 0.8324], ["O", 0.5255, 0.0054, 0.4744], ["O", 0.6449, 0.5579, 0.7942], ["Al", 0.1362, 0.7808, 0.6339], ["Al", 0.497, 0.5819, 0.5649], ["O", 0.2157, 0.3972, 0.8832], ["Al", 0.4818, 0.6197, 0.2892], ["O", 0.887, 0.9377, 0.4509], ["Nb", 0.4107, 0.8018, 0.4573], ["Al", 0.7827, 0.6794, 0.2776], ["Al", 0.9519, 0.1977, 0.6724], ["O", 0.0935, 0.9882, 0.5627], ["O", 0.1595, 0.1241, 0.4679], ["O", 0.8595, 0.8022, 0.331], ["Nb", 0.8926, 0.3899, 0.461], ["O", 0.6415, 0.4602, 0.693], ["O", 0.3061, 0.7965, 0.8016], ["Nb", 0.604, 0.3438, 0.6396], ["O", 0.994, 0.0538, 0.3709], ["O", 0.0531, 0.443, 0.5901], ["O", 0.3862, 0.4301, 0.7219], ["O", 0.7161, 0.5224, 0.323], ["Al", 0.5401, 0.6472, 0.4089], ["O", 0.2697, 0.7352, 0.6099], ["Nb", 0.9396, 0.8462, 0.3923], ["Al", 0.0787, 0.2698, 0.8511], ["O", 0.9704, 0.9806, 0.7434], ["Al", 0.3852, 0.7743, 0.3333], ["Al", 0.0956, 0.7932, 0.2457], ["O", 0.7288, 0.686, 0.4191], ["O", 0.2738, 0.7541, 0.5049], ["O", 0.8522, 0.5834, 0.8714], ["O", 0.7592, 0.3619, 0.4102], ["O", 0.3609, 0.6588, 0.7144], ["O", 0.5129, 0.715, 0.3505], ["O", 0.2075, 0.7525, 0.2128], ["O", 0.5121, 0.4646, 0.3962], ["Al", 0.3584, 0.3454, 0.3569], ["Al", 0.6384, 0.4686, 0.5169], ["O", 0.3282, 0.0554, 0.5232], ["Nb", 0.2887, 0.1282, 0.5886], ["O", 0.4313, 0.5501, 0.6306], ["O", 0.5836, 0.4639, 0.5812], ["O", 0.184, 0.9788, 0.2632], ["Al", 0.3166, 0.3662, 0.6503], ["Al", 0.5692, 0.5325, 0.7344], ["O", 0.3885, 0.2502, 0.6528], ["O", 0.6309, 0.6639, 0.2569], ["O", 0.2536, 0.2755, 0.5872], ["Al", 0.962, 0.6701, 0.5112], ["O", 0.1474, 0.2421, 0.7912], ["O", 0.9394, 0.2406, 0.454], ["Nb", 0.7135, 0.5068, 0.3894], ["O", 0.7759, 0.3853, 0.6127], ["O", 0.146, 0.8026, 0.8941], ["O", 0.0062, 0.0854, 0.8621], ["O", 0.1478, 0.479, 0.7597], ["O", 0.5989, 0.7763, 0.5581], ["Al", 0.8745, 0.3243, 0.5813], ["O", 0.1141, 0.6901, 0.691], ["O", 0.234, 0.0338, 0.813], ["O", 0.9412, 0.8246, 0.8271], ["O", 0.902, 0.2762, 0.7192], ["Nb", 0.1976, 0.6024, 0.5583], ["Nb", 0.0419, 0.1552, 0.428], ["O", 0.0193, 0.5993, 0.7837], ["Al", 0.2132, 0.367, 0.7423], ["Nb", 0.2939, 0.9179, 0.849], ["O", 0.4042, 0.9451, 0.3177], ["O", 0.9217, 0.6425, 0.3906], ["H", 0.2462, 0.1649, 0.2338], ["H", 0.2727, 0.8199, 0.1889], ["H", 0.3316, 0.7142, 0.2448], ["H", 0.3247, 0.3201, 0.2491], ["H", 0.9324, 0.8183, 0.8635], ["H", 0.1497, 0.7941, 0.9305], ["H", 0.2135, 0.44, 0.9145], ["H", 0.9399, 0.6316, 0.89]]}, "definitions": "The barrier for holes is the channel's valence edge less the insulator's, and that for electrons is the insulator's conduction edge less the channel's. By our own rule, the glass's valence edge passes over one filled level for every 20 anions, which in oxides usually puts it 0.2 to 0.7 eV under the highest, and with nitrogen can put it further. Its conduction edge passes over up to as many empty levels that are spread over fewer than ten atoms.", "run_times": ["r²SCAN and HSE06 on the channel in our DFT code, 2 runs (3 to 12 atoms): 22 to 28 s each on 16 vCPUs (AMD EPYC, Intel Xeon).", "melt, quench and vibrations of the glass with PET-MAD, 6 runs (108 atoms): 1,263 to 2,820 s each on 4 vCPUs (AMD EPYC, Intel Xeon).", "r²SCAN relaxation of the glass in our DFT code, 6 runs (108 atoms): 169 to 514 s each on 16 vCPUs (AMD EPYC, Intel Xeon).", "levels of the glass in our DFT code, once with HSE06 and twice with dielectric-dependent PBE0, 6 runs (108 atoms): 266 to 486 s each on 16 vCPUs (AMD EPYC, Intel Xeon).", "melt and quench of the film with PET-MAD, 16 runs (132 atoms): 2,175 to 5,385 s each on 4 vCPUs (AMD EPYC).", "relaxation of the sheet on the film with PET-MAD and D3, 16 runs (168 atoms): 297 to 723 s each on 4 vCPUs (AMD EPYC, Intel Xeon).", "r²SCAN+rVV10 relaxation of the stack in our DFT code, 16 runs (168 atoms): 68 to 136 s each on 16 vCPUs (AMD EPYC, Intel Xeon)."]}